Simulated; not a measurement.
{"formula": "FeRuIrSi", "space_group": "F-43m", "property": "magnetocrystalline anisotropy and orbital moments", "method": {"name": "r²SCAN with spin–orbit coupling, by second variation with a local stand-in for r²SCAN's exchange–correlation kernel in the spins' response", "program": "dft", "known_error": "We haven't tested its orbital moments against measurements."}, "notes": ["Orbital moments are means over a site's atoms, within atomic spheres, in second variation, and positive where parallel to the atom's spin.", "The finest k-mesh has 729 points, with 42 empty bands and a smearing of 0.1 eV.", "The remaining notes are on the crystal's structure and ground state.", "r²SCAN puts the magnetic metals Cr, Fe and Co too low in energy beside many of their compounds, so one that has been made can seem unstable, most of all where that element is among its competing phases.", "The magnetic orders were compared without spin–orbit coupling, which is strong on Ru, and can change which is lowest.", "r²SCAN can give a metal moments that are too large, or that the real one lacks, and can choose the wrong order."], "structure": {"cell": {"a": 5.911}, "sites": [["Fe", "4a", 0, 0, 0], ["Ru", "4c", 0.25, 0.25, 0.25], ["Ir", "4d", 0.75, 0.75, 0.75], ["Si", "4b", 0.5, 0.5, 0.5]], "relaxed_in": "r²SCAN", "starting_structure": "a calculated one from the Alexandria database"}, "values": {"anisotropy_constant_MJ_per_m3": null, "spin_magnetisation_T": 1.04, "orbital_moments_μB": {"spins along a": {"Fe": 0.058, "Ru": -0.002, "Ir": 0.042}}}, "ground_state": {"method": "r²SCAN", "program": "dft", "energy_above_hull_meV_per_atom": 28, "magnetic_order": "ferromagnetic"}, "notes_on_the_results": {"notes": ["Spin–orbit coupling is added to the collinear state by second variation. In r²SCAN the spin moments within atomic spheres are Fe 3.33, Ru 0.75, Ir 0.48 μB.", "The crystal and its order are cubic, so to second order in the coupling no direction is favoured. The fourth-order constant that is left isn't calculated. In a metal it is usually some hundredths of a MJ/m³, but can be much more where an atom has a large orbital moment."]}, "run_times": {"this_property": ["r²SCAN single point with force-theorem magnetic anisotropy (4 atoms, 9×9×9 k-mesh, spin-polarised): 21 s on 4 vCPUs (AMD EPYC)."]}}